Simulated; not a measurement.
{"formula": "Na3Ca3AlSb4", "space_group": "P6_3mc", "property": "electric field gradients and quadrupole couplings", "method": {"name": "r²SCAN+rVV10", "program": "dft", "known_error": "In our tests on 74 crystals, 83 quadrupole couplings of various elements lay typically 10% from the measured ones, and within 25% four times in five, though small ones can be far off."}, "notes": ["The gradients are for atoms at rest. Vzz is the tensor's principal value of largest size. A coupling is the size of eQVzz/h, for the isotope's tabulated quadrupole moment Q (Stone, IAEA, INDC(NDS)-0833, 2021). A site's number counts its element's sites in the structure's order.", "Spin–orbit coupling is left out, which can move the gradients at and beside Sb. In our tests it moved some heavy elements' by next to nothing, and Bi's in Bi₂Se₃ by over half.", "The remaining notes are on the crystal's structure and ground state.", "Without spin–orbit coupling, a narrow gap in r²SCAN+rVV10 of a compound of Sb, Te, Hg or Tl can be too wide as well as too narrow."], "caution": "Some of these results are doubtful; see the notes after them.", "values": {"sites": {"Na": {"Vzz_1e21_V_per_m2": -1.01, "asymmetry": 0.77, "isotope": "23Na", "quadrupole_coupling_size_MHz": 2.53, "highest_NQR_line_MHz": 1.39}, "Ca": {"Vzz_1e21_V_per_m2": 0.77, "asymmetry": 0.86, "isotope": "43Ca", "quadrupole_coupling_size_MHz": 0.76, "highest_NQR_line_MHz": 0.15}, "Al": {"Vzz_1e21_V_per_m2": 0.99, "asymmetry": 0.0, "isotope": "27Al", "quadrupole_coupling_size_MHz": 3.51, "highest_NQR_line_MHz": 1.05}, "Sb1": {"Vzz_1e21_V_per_m2": 4.86, "asymmetry": 0.0, "Vzz_axis": "along c (towards a neighbouring Al)", "isotope": "121Sb", "quadrupole_coupling_size_MHz": 63.8, "highest_NQR_line_MHz": 19.1}, "Sb2": {"Vzz_1e21_V_per_m2": 10.4, "asymmetry": 0.5, "Vzz_axis": "towards a neighbouring Al", "isotope": "121Sb", "quadrupole_coupling_size_MHz": 136, "highest_NQR_line_MHz": 39.0}}}, "structure": {"cell": {"a": 9.974, "c": 7.578}, "sites": [["Na", "6c", 0.1409, 0.8591, 0], ["Ca", "6c", 0.4791, 0.5209, 0.3227], ["Al", "2b", "1/3", "2/3", 0.6973], ["Sb", "2b", "1/3", "2/3", 0.0556], ["Sb", "6c", 0.1874, 0.8126, 0.5913]], "relaxed_in": "r²SCAN+rVV10", "starting_structure": "a measured one from the Crystallography Open Database"}, "ground_state": {"method": "r²SCAN+rVV10", "program": "dft", "energy_above_hull_meV_per_atom": 0, "magnetic_order": "none"}, "notes_on_the_results": {"notes": ["By Löwdin's projections, Sb1's p orbital along the axis of Vzz holds 1.28 electrons, and the two across it 1.49 each on average; Sb2's p orbital along the axis of Vzz holds 1.28 electrons, and the two across it 1.52 each on average. These counts move charge from anions to cations, so they compare only between sites with like neighbours, and to about 0.03 electron. In our tests such counts followed large changes of a gradient, but not always those of about 10%.", "Where the asymmetry is near 1, Vzz's sign and axis say little."]}, "run_times": {"this_property": ["r²SCAN+rVV10 single point with electric field gradients (22 atoms, 80 k-points): 21 s on 16 vCPUs (AMD EPYC).", "r²SCAN+rVV10 single point (22 atoms, 80 k-points): 32 s on 16 vCPUs (AMD EPYC).", "Together these used 14 vCPU-minutes."]}}